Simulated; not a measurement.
{"formula": "Al2Ge2O7", "space_group": "C2/c", "property": "effective masses", "method": {"name": "r²SCAN without spin–orbit coupling or phonons, as the bare bands' conductivity masses, averaged over each edge's carriers at 300 K", "program": "The DFT code and BoltzTraP2 26.3.1"}, "notes": ["A carrier's mass is the harmonic mean over directions.", "The distance to the next band is the least at one k-point, among the states within 0.1 eV of the edge.", "The remaining notes are on the crystal's structure and ground state.", "The gap in r²SCAN is typically 20 to 30% too narrow, by our tests."], "caution": "Some of these results are doubtful; see the notes after them.", "structure": {"cell": {"a": 7.159, "b": 7.741, "c": 9.715, "beta": 110.49}, "sites": [["Al", "8f", 0.1707, 0.0769, 0.4788], ["Ge", "8f", 0.2407, 0.2517, 0.7946], ["O", "4e", 0, 0.6659, 0.25], ["O", "8f", 0.1008, 0.0831, 0.1026], ["O", "8f", 0.2111, 0.2723, 0.3714], ["O", "8f", 0.2133, 0.4313, 0.1014]], "relaxed_in": "r²SCAN", "starting_structure": "a measured one from the Crystallography Open Database"}, "values": {"electron_mass_mₑ": 0.41, "electron_masses_by_direction_mₑ": {"at 12° from the normal to the ab plane": 0.39, "at 12° from a": 0.42, "along b": 0.43}, "electron_density_of_states_mass_mₑ": 0.41, "effective_density_of_conduction_states_at_300_K_per_cm3": 6.5e+18, "conduction_bottom_at": "Γ", "distance_to_the_next_conduction_band_eV": 1.86, "hole_mass_mₑ": 5.4, "hole_masses_by_direction_mₑ": {"at 12° from c": 3.6, "along b": 5.2, "at 12° from the normal to the bc plane": 12}, "hole_density_of_states_mass_mₑ": 6.8, "effective_density_of_valence_states_at_300_K_per_cm3": 4.5e+20, "valence_top_at": "Γ", "distance_to_the_next_valence_band_eV": 0.0}, "ground_state": {"method": "r²SCAN", "program": "dft", "energy_above_hull_meV_per_atom": 28, "magnetic_order": "none"}, "notes_on_the_results": {"on_the_method": {"known_error": "We have no test on bands as narrow as its holes', whose masses depend strongly on the functional, and whose real carriers often hop as small polarons, while in our tests the electrons' masses of 12 semiconductors were 8% off HSE06's."}}, "run_times": {"this_property": ["r²SCAN single point with band energies, 6 runs (22 atoms, 45 k-points): from 8 s (bands at 34 k-points) to 34 s (bands at 290 k-points) on 16 vCPUs, summing to 2.3 min.", "r²SCAN single point with band energies (22 atoms, 45 k-points, bands at 1 k-point): 5 s on 4 vCPUs (AMD EPYC).", "BoltzTraP2, band interpolation and Boltzmann transport (22 atoms, 7 bands, 626 irreducible k-points): 25 s on 4 vCPUs (AMD EPYC).", "Together these used 38 vCPU-minutes."]}}